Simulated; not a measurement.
{"formula": "SrNi3Ir2", "space_group": "Cmcm", "property": "Mössbauer parameters", "of": {"nucleus": "193Ir"}, "method": {"name": "r²SCAN", "program": "dft", "known_error": "These runs use the DFT code's usual PAW data, as the ground state did."}, "notes": ["The hyperfine field rests on the calculated magnetic order, leaves out its orbital and dipolar parts, which can be as large, and isn't given as a value. It has hardly been tested at this nucleus, and may be several times off.", "Spin–orbit coupling is left out, which can move the gradients at and beside Ir. In our tests it moved some heavy elements' by next to nothing, and Bi's in Bi₂Se₃ by over half.", "The gradients are those of the magnetic state, whose order, uneven filling of the orbitals or slight distortion can give a site a gradient or an asymmetry that the structure's symmetry forbids.", "The remaining notes are on the crystal's structure and ground state.", "r²SCAN can give a metal moments that are too large, or that the real one lacks, and can choose the wrong order."], "structure": {"cell": {"a": 9.818, "b": 8.073, "c": 5.1}, "sites": [["Sr", "4c", 0, 0.1811, 0.25], ["Ni", "4c", 0, 0.5765, 0.25], ["Ni", "8g", 0.1993, 0.7677, 0.25], ["Ir", "8e", 0.2927, 0, 0]], "relaxed_in": "r²SCAN", "starting_structure": "a calculated one from the Alexandria database"}, "values": {"sites": {"Ir": {"isomer_shift_mm_per_s": 1.75, "quadrupole_splitting_mm_per_s": -1.99, "Vzz_1e21_V_per_m2": -12.1, "asymmetry": 0.64, "Vzz_axis": "at 84° to its shortest bond (to Ni)", "contact_hyperfine_field_T": null}}}, "ground_state": {"method": "r²SCAN", "program": "dft", "energy_above_hull_meV_per_atom": 86, "magnetic_order": "ferromagnetic"}, "notes_on_the_results": {"notes": ["The parameters are for atoms at rest. Velocities are for the γ ray of 73 keV. The splitting has the sign of eQVzz, for the ground level's tabulated quadrupole moment Q of +751 mb (Stone, IAEA, INDC(NDS)-0833, 2021).", "At Ir the calculation gives a contact hyperfine field of −16.5 T, counted as positive along the crystal's net spin moment.", "By Löwdin's projections in the DFT code, Ir's d orbitals hold 8.03 electrons, and dxy + dx²−y² − (dxz + dyz)/2 − dz² is +0.11, with z along the axis of Vzz. These counts move charge from anions to cations, so they compare only between sites with like neighbours, and to about 0.03 electron. A positive imbalance makes Vzz more positive, but uneven p orbitals, which aren't counted, often outweigh it.", "The isomer shift is against Ir metal, from the density at the nucleus by a straight line that is fitted to the measured shifts of 7 sites. So few sites make the known error itself unsure, and five of them are complex ions, which we calculated in salts of our own choice."]}, "run_times": {"this_property": ["r²SCAN single point with electric field gradients (12 atoms, 896 k-points, spin-polarised): 3.3 min on 16 vCPUs (Intel Xeon).", "r²SCAN single point with electric field gradients on a coarser k-mesh as a check (12 atoms, 448 k-points, spin-polarised): 5.3 min on 4 vCPUs (Intel Xeon).", "r²SCAN single point (12 atoms, 448 k-points, spin-polarised): 89 s on 16 vCPUs (Intel Xeon).", "Together these used 98 vCPU-minutes."]}}